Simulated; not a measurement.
{"property": "core-level binding energies and their shifts (XPS)", "surface": "dried amorphous SiO₂, with strained, exposed Si and 1.4 free OH per nm²", "species": "Zr(NEtMe)4 (tetrakis(ethylmethylamido)zirconium), adsorbed whole. Its Zr is bonded to 1 O of the surface; 2 of its N are each bonded to 1 Si of the surface.", "structure_from": "r²SCAN+rVV10 in our DFT code relaxed it, after a search with a learned potential. It's the lowest structure found in which the adsorbate stays whole, but the search also met a lower product of a reaction.", "series": ["Core levels after adsorption of compounds of Zr on dried amorphous SiO₂, with strained, exposed Si and 1.4 free OH per nm², changing the ligands", "Core levels after adsorption of Zr(NEtMe)4 on amorphous SiO₂, changing how the surface is ended"], "slab": "The slab was cut from a glass that the learned potential PET-MAD-S 1.6 quenched from the melt, and that r²SCAN+rVV10 relaxed to zero stress. Its lower part is held, and the cut bonds there are capped with H or OH. That potential chose which silanols to condense, and annealed the top, and r²SCAN+rVV10 then chose among several forms. Here its cell has 58 O, 29 Si, 40 H, Zr, 12 C and 4 N in all, on 1.45 nm², which makes 0.69 of the added species per nm². This is one patch of 1.5 nm² of one glass, whose sites differ from each other and from other patches'. It has strained small rings, and hollows about 5 Å deep. Its two silanols are a vicinal pair, with no hydrogen bond. One top Si is strongly flattened, and may be unusually reactive. The clean face is metastable, as a rearranged form of a slab of 95 atoms lies about 2.4 eV lower in r²SCAN+rVV10.", "definition": "A binding energy is the energy that takes one electron out of that atom's core shell, with the other electrons relaxed and the nuclei held, as in the main line of an X-ray photoelectron spectrum (XPS). It counts from the clean face's vacuum level, with the substrate's own lines held where they are on the clean face, as spectra are aligned in practice. A measured spectrum counts from the sample's Fermi level, and so lies several eV lower, so it's the distances between the lines here, the substrate's included, that compare with one. A shift is this line less the other, so that a positive one is a higher binding energy. Its initial-state part is the change in the depth of the shell's Kohn–Sham level without a hole, and its final-state part is the rest, which is negative where the hole is better screened. Satellites, multiplets and vibrations are left out.", "method": "Plane-wave PAW DFT in VASP 6.6.1, in r²SCAN, HSE06 and PBEsol, all on that one structure, with a cutoff of 450 eV, real-space projectors, Gaussian smearing of 0.05 eV, the Γ point, and the Coulomb kernel cut off across the vacuum. The PAW files are O, Si_GW, H, Zr_sv, C and N_GW. Each energy is the difference of two self-consistent total energies, with and without the hole (ΔSCF). The hole is spherical and has no spin, and the rest of the core is frozen. The runs have no spin. The electron leaves the slab. Our own classical correction turns the thin slab, with a hole in every cell, into a thick solid with one hole. It treats the hole as a charge in a layered dielectric (after Komsa and Pasquarello, Phys. Rev. Lett. 110, 095505, 2013), whose permittivity is the slab's own answer to a field in r²SCAN. With a hole the bands' fillings are held, with few or no empty bands, so VASP's warnings of too few bands and of their order are expected. The energy is minimised until a step gains under 3 meV, or for at most 16 steps (twice, if those still gain over 30), in PBEsol from the ground state's orbitals, and then in each other functional from the last one's. That aims at the state which grows out of the ground state, though where the hole pulls an empty level down, electrons can drift into it. Charges are Bader's, from critic2, and count the hole's own. They're only a rough guide to a shift, since a hole makes its atom's basin swell, and the border between two atoms of one element moves easily. So a species' gain of Bader electrons overstates what the hole draws from the slab, most of all where its atom is bonded to the surface. A bond here is a distance within about 0.4 Å of the sum of two covalent radii.", "scale": "The calculation gives only differences, so each functional is made to match one measured line of each element, which no shift depends on: Zr 3d5/2 at 178.8 eV from the Fermi level in zirconium (as given by the X-Ray Data Booklet), with HSE06 made to match r²SCAN on ZrCl4 gas instead; N 1s at 405.52 eV in NH3 gas (as given by Jana and Herbert, 2023); C 1s at 290.84 eV in CH4 gas (as given by Wang and Chong, 2025); Si 2p3/2 at 107.1 eV in SiH4 gas (our estimate from the 107.3 eV that Ozaki et al., 2016 give for Si 2p, which we take for the doublet's centre); O 1s at 539.9 eV in H2O gas (as given by Ozaki et al., 2016). ", "known_errors": "Our lab check was on OH, water and small molecules on oxides, half of them on TiO₂. r²SCAN missed 14 measured shifts between two lines of one element in one sample by 0.30 eV on average, or 11% of their mean size (HSE06 by 0.31 eV and PBEsol by 0.29 eV), and by 1.1 at most, and had the right sign in 14 of the 14 of 0.2 eV or more. It missed 4 distances between lines of unlike elements by 0.34 eV on average, or 0.16% (HSE06 by 0.26 eV and PBEsol by 0.53 eV), and by 0.5 at most. That met our own marks. It had no case like this one, with such a species on this sort of substrate, so these values' errors may be larger. A transition metal's own line in a compound is less sure: r²SCAN missed 6 measured shifts of Ti, Cr, Fe and Co between gases by 0.45 eV on average, or 18% (HSE06 by 0.30 eV). The scale of Zr is set in a metallic crystal, and carries over to other materials less well. On such scales r²SCAN's binding energies of gases were off from measurements by -0.1 to +0.1 eV for Sn, -1.2 to -0.3 eV for Ti, -1.1 to -0.3 eV for Cr, +0.3 to +0.4 eV for Fe and +0.2 to +0.9 eV for Co (at most 0.3%), and no other element was tested. A distance between such a line and another element's has that error too, and shifts between like compounds should be surer. On the molecules by which we chose the PAW files, r²SCAN's shifts differed on average from those of all-electron PySCF, whose whole core relaxes, by 0.05 eV for Zr (2%; 4 molecules; 0.05 eV in the final-state part alone), 0.04 eV for N (1%; 8 molecules; 0.02 eV in the final-state part alone), 0.05 eV for C (1%; 10 molecules; 0.03 eV in the final-state part alone), 0.18 eV for Si (7%; 6 molecules; 0.11 eV in the final-state part alone) and 0.03 eV for O (2%; 8 molecules; 0.05 eV in the final-state part alone). In tests on a few insulators and semiconductors, a line moved by 0.03 eV on average and 0.16 at most with the holes twice as far apart, at the same coverage (21 holes, in PBEsol); by 0.03 eV on average and 0.10 at most with a thicker slab (9 holes, in PBEsol); by 0.01 eV on average and 0.08 at most with a finer k-mesh (15 holes, in PBEsol); by 0.03 eV on average and 0.13 at most with a cutoff of 600 eV and exact projectors (9 holes, in r²SCAN). Between our thin slabs of one compound, the distance of the substrate's own lines from each other varies by up to about 0.4 eV (0.7 in SrTiO₃). No shift of a surface species from a free molecule was checked against measurements, and such a one also has the error of the face's vacuum level. The lines are for this coverage, and include the field of the species in the other cells. In three PBEsol tests outside metals, a quarter of the coverage moved a line by 0.14 to 0.37 eV, or 14 to 27% of the species' change to the vacuum level. A line also depends on its structure: bonds 0.02 Å shorter moved one molecule's Hf 4f by 0.22 eV.", "substrate": {"about": "Its own lines are of a hole on one atom near the clean slab's middle, which is only 5 Å under its outermost atoms, moved by their initial-state shifts to the mean of that element's atoms there.", "binding_energy_eV": {"Si 2p3/2": {"r²SCAN": 108.81, "HSE06": 108.85, "PBEsol": 108.57}, "O 1s": {"r²SCAN": 538.17, "HSE06": 538.16, "PBEsol": 538.18}}, "standard_deviation_of_those_atoms'_levels_in_r²SCAN_eV": {"Si": 0.18, "O": 0.16}, "electronic_permittivity_in_the_slab's_middle_in_r²SCAN": 2.3, "change_of_the_vacuum_level_from_the_clean_face's_in_r²SCAN_eV": -1.71}, "lines": [{"line": "Zr 3d5/2", "atom": "Zr1", "which_is": "Zr in Zr(NEtMe)4, bonded to 4 N, and to O of the surface", "atoms_like_it_with_itself": 1, "bond_lengths_ang": {"N": [2.03, 2.04, 2.35, 2.44], "surface O": [2.07]}, "height_over_the_clean_face's_outermost_heavy_atom_ang": 1.4, "binding_energy_eV": {"r²SCAN": 187.13, "HSE06": 187.18, "PBEsol": 186.79}, "shifts": [{"from": "free Zr(NEtMe)4's Zr bonded to 4 N", "eV": {"r²SCAN": 1.98, "HSE06": 2.02, "PBEsol": 1.92}, "initial-state_part_in_r²SCAN_eV": 2.58, "final-state_part_in_r²SCAN_eV": -0.6}], "in_r²SCAN": {"bader_charge_without_and_with_the_hole_e": [2.38, 2.29], "species'_gain_of_bader_electrons_with_the_hole": 0.23, "correction_for_the_hole's_images_already_included_eV": 2.49}}, {"line": "N 1s", "atom": "N2", "which_is": "N in Zr(NEtMe)4, bonded to 2 C and Zr, and to Si of the surface", "atoms_like_it_with_itself": 2, "bond_lengths_ang": {"C": [1.48, 1.5], "Zr": [2.44], "surface Si": [1.88]}, "height_over_the_clean_face's_outermost_heavy_atom_ang": 0.8, "binding_energy_eV": {"r²SCAN": 404.78, "HSE06": 404.88, "PBEsol": 404.92}, "shifts": [{"from": "free Zr(NEtMe)4's N bonded to 2 C and Zr", "eV": {"r²SCAN": 2.14, "HSE06": 2.21, "PBEsol": 2.09}, "initial-state_part_in_r²SCAN_eV": 2.67, "final-state_part_in_r²SCAN_eV": -0.53}], "in_r²SCAN": {"bader_charge_without_and_with_the_hole_e": [-1.44, -1.29], "species'_gain_of_bader_electrons_with_the_hole": 0.16, "range_of_the_like_atoms'_initial-state_shifts_from_this_one_eV": [0.0, 0.14], "correction_for_the_hole's_images_already_included_eV": 2.44}}, {"line": "C 1s", "atom": "C3", "which_is": "C in Zr(NEtMe)4, bonded to 3 H and N", "atoms_like_it_with_itself": 4, "bond_lengths_ang": {"H": [1.09, 1.1, 1.1], "N": [1.45]}, "height_over_the_clean_face's_outermost_heavy_atom_ang": 2.1, "binding_energy_eV": {"r²SCAN": 291.65, "HSE06": 291.69, "PBEsol": 291.59}, "shifts": [{"from": "free Zr(NEtMe)4's C bonded to 3 H and N (the mean of 4 such atoms, at 290.77 eV in r²SCAN, which lie from 290.72 to 290.89)", "eV": {"r²SCAN": 0.88, "HSE06": 0.89, "PBEsol": 0.85}, "initial-state_part_in_r²SCAN_eV": 1.42, "final-state_part_in_r²SCAN_eV": -0.54}], "in_r²SCAN": {"bader_charge_without_and_with_the_hole_e": [0.43, -0.77], "species'_gain_of_bader_electrons_with_the_hole": 0.11, "range_of_the_like_atoms'_initial-state_shifts_from_this_one_eV": [-0.25, 0.35], "correction_for_the_hole's_images_already_included_eV": 2.51}}, {"line": "N 1s", "atom": "N4", "which_is": "N in Zr(NEtMe)4, bonded to 2 C and Zr", "atoms_like_it_with_itself": 2, "bond_lengths_ang": {"C": [1.45, 1.46], "Zr": [2.03]}, "height_over_the_clean_face's_outermost_heavy_atom_ang": 2.3, "binding_energy_eV": {"r²SCAN": 404.18, "HSE06": 404.26, "PBEsol": 404.31}, "shifts": [{"from": "free Zr(NEtMe)4's N bonded to 2 C and Zr", "eV": {"r²SCAN": 1.52, "HSE06": 1.58, "PBEsol": 1.47}, "initial-state_part_in_r²SCAN_eV": 2.14, "final-state_part_in_r²SCAN_eV": -0.62}], "in_r²SCAN": {"bader_charge_without_and_with_the_hole_e": [-1.3, -1.21], "species'_gain_of_bader_electrons_with_the_hole": 0.14, "correction_for_the_hole's_images_already_included_eV": 2.54}}, {"line": "C 1s", "atom": "C5", "which_is": "C in Zr(NEtMe)4, bonded to 2 H, N and C", "atoms_like_it_with_itself": 3, "bond_lengths_ang": {"H": [1.1, 1.1], "N": [1.46], "C": [1.52]}, "height_over_the_clean_face's_outermost_heavy_atom_ang": 2.2, "binding_energy_eV": {"r²SCAN": 291.74, "HSE06": 291.8, "PBEsol": 291.73}, "shifts": [{"from": "free Zr(NEtMe)4's C bonded to 2 H, N and C", "eV": {"r²SCAN": 0.97, "HSE06": 0.99, "PBEsol": 0.94}, "initial-state_part_in_r²SCAN_eV": 1.65, "final-state_part_in_r²SCAN_eV": -0.68}], "in_r²SCAN": {"bader_charge_without_and_with_the_hole_e": [0.36, -0.76], "species'_gain_of_bader_electrons_with_the_hole": 0.11, "range_of_the_like_atoms'_initial-state_shifts_from_this_one_eV": [-0.3, 0.03], "correction_for_the_hole's_images_already_included_eV": 2.53}}, {"line": "C 1s", "atom": "C6", "which_is": "C in Zr(NEtMe)4, bonded to 2 H, N and C", "atoms_like_it_with_itself": 1, "bond_lengths_ang": {"H": [1.1, 1.1], "N": [1.46], "C": [1.53]}, "height_over_the_clean_face's_outermost_heavy_atom_ang": 3.5, "binding_energy_eV": {"r²SCAN": 292.28, "HSE06": 292.34, "PBEsol": 292.25}, "shifts": [{"from": "free Zr(NEtMe)4's C bonded to 2 H, N and C", "eV": {"r²SCAN": 1.49, "HSE06": 1.51, "PBEsol": 1.44}, "initial-state_part_in_r²SCAN_eV": 2.17, "final-state_part_in_r²SCAN_eV": -0.68}], "in_r²SCAN": {"bader_charge_without_and_with_the_hole_e": [0.39, -0.75], "species'_gain_of_bader_electrons_with_the_hole": 0.13, "correction_for_the_hole's_images_already_included_eV": 2.61}}, {"line": "C 1s", "atom": "C7", "which_is": "C in Zr(NEtMe)4, bonded to 3 H and C", "atoms_like_it_with_itself": 3, "bond_lengths_ang": {"H": [1.09, 1.09, 1.09], "C": [1.52]}, "height_over_the_clean_face's_outermost_heavy_atom_ang": 2.7, "binding_energy_eV": {"r²SCAN": 290.99, "HSE06": 291.03, "PBEsol": 290.98}, "shifts": [{"from": "free Zr(NEtMe)4's C bonded to 3 H and C", "eV": {"r²SCAN": 0.9, "HSE06": 0.93, "PBEsol": 0.89}, "initial-state_part_in_r²SCAN_eV": 1.51, "final-state_part_in_r²SCAN_eV": -0.61}], "in_r²SCAN": {"bader_charge_without_and_with_the_hole_e": [0.04, -1.1], "species'_gain_of_bader_electrons_with_the_hole": 0.1, "range_of_the_like_atoms'_initial-state_shifts_from_this_one_eV": [-0.35, 0.1], "correction_for_the_hole's_images_already_included_eV": 2.56}}, {"line": "C 1s", "atom": "C8", "which_is": "C in Zr(NEtMe)4, bonded to 3 H and C", "atoms_like_it_with_itself": 1, "bond_lengths_ang": {"H": [1.09, 1.09, 1.09], "C": [1.53]}, "height_over_the_clean_face's_outermost_heavy_atom_ang": 4.8, "binding_energy_eV": {"r²SCAN": 291.52, "HSE06": 291.56, "PBEsol": 291.5}, "shifts": [{"from": "free Zr(NEtMe)4's C bonded to 3 H and C", "eV": {"r²SCAN": 1.42, "HSE06": 1.45, "PBEsol": 1.4}, "initial-state_part_in_r²SCAN_eV": 1.98, "final-state_part_in_r²SCAN_eV": -0.56}], "in_r²SCAN": {"bader_charge_without_and_with_the_hole_e": [0.06, -1.09], "species'_gain_of_bader_electrons_with_the_hole": 0.12, "correction_for_the_hole's_images_already_included_eV": 2.74}}, {"line": "Si 2p3/2", "atom": "Si9", "which_is": "surface Si bonded to 4 O, and to N of the species", "atoms_like_it_with_itself": 1, "bond_lengths_ang": {"O": [1.68, 1.69, 1.75, 1.79], "species N": [1.88]}, "height_over_the_clean_face's_outermost_heavy_atom_ang": -1.0, "binding_energy_eV": {"r²SCAN": 108.4, "HSE06": 108.48, "PBEsol": 108.17}, "shifts": [{"from": "the substrate's own line", "eV": {"r²SCAN": -0.41, "HSE06": -0.37, "PBEsol": -0.4}, "initial-state_part_in_r²SCAN_eV": 0.13, "final-state_part_in_r²SCAN_eV": -0.54}], "in_r²SCAN": {"bader_charge_without_and_with_the_hole_e": [3.19, 3.23], "correction_for_the_hole's_images_already_included_eV": 2.37}}, {"line": "Si 2p3/2", "atom": "Si10", "which_is": "surface Si bonded to 4 O, and to N of the species", "atoms_like_it_with_itself": 1, "bond_lengths_ang": {"O": [1.67, 1.7, 1.72, 1.96], "species N": [1.84]}, "height_over_the_clean_face's_outermost_heavy_atom_ang": -1.4, "binding_energy_eV": {"r²SCAN": 108.92, "HSE06": 109.02, "PBEsol": 108.66}, "shifts": [{"from": "the substrate's own line", "eV": {"r²SCAN": 0.11, "HSE06": 0.17, "PBEsol": 0.09}, "initial-state_part_in_r²SCAN_eV": 0.64, "final-state_part_in_r²SCAN_eV": -0.53}], "in_r²SCAN": {"bader_charge_without_and_with_the_hole_e": [3.19, 3.23], "correction_for_the_hole's_images_already_included_eV": 2.34}}, {"line": "O 1s", "atom": "O11", "which_is": "surface O bonded to 2 Si, and to Zr of the species", "atoms_like_it_with_itself": 1, "bond_lengths_ang": {"Si": [1.69, 1.96], "species Zr": [2.07]}, "height_over_the_clean_face's_outermost_heavy_atom_ang": -0.6, "binding_energy_eV": {"r²SCAN": 536.88, "HSE06": 536.91, "PBEsol": 536.96}, "shifts": [{"from": "the substrate's own line", "eV": {"r²SCAN": -1.28, "HSE06": -1.25, "PBEsol": -1.21}, "initial-state_part_in_r²SCAN_eV": -0.29, "final-state_part_in_r²SCAN_eV": -0.99}], "in_r²SCAN": {"bader_charge_without_and_with_the_hole_e": [-1.51, -0.91], "correction_for_the_hole's_images_already_included_eV": 2.38}}], "agreement_of_the_functionals": {"shifts_whose_sign_they_agree_on": 10, "shifts_whose_sign_they_disagree_on": 0, "other_shifts_within_0.1_eV_of_zero_in_one_or_more": 1, "their_mean_span": "0.07 eV, or 6% of the shifts' mean size"}, "clean_face's_top_atoms'_binding_energies_in_r²SCAN_eV": ["O bonded to H and Si, 0.3 Å deep: 538.64", "Si bonded to 4 O, 1.1 Å deep: 109.34", "O bonded to 2 Si, 1.6 Å deep: 537.91"], "structure": {"about": "In Å, with z along the outward normal. The atoms with lines are numbered, and the rest of the species and the slab's nearest atoms follow.", "cell_ang": [[12.048, 0.0, 0.0], [-0.184, 12.041, 0.0], [0.0, 0.0, 26.0]], "atoms": ["Zr1 0.00 0.00 0.00", "N2 -1.81 1.52 -0.62", "C3 -2.30 -2.16 0.72", "N4 -1.08 -1.42 0.97", "C5 1.80 2.32 0.83", "C6 -0.31 -1.95 2.08", "C7 3.23 2.38 1.35", "C8 -1.01 -1.88 3.44", "Si9 -1.17 1.37 -2.38", "Si10 1.06 -1.17 -2.78", "O11 0.17 0.41 -2.02", "H -1.40 -0.88 3.63", "H -1.84 -2.58 3.48", "H -0.32 -2.15 4.24", "H -0.02 -2.99 1.87", "H 0.65 -1.40 2.14", "H -2.79 -1.81 -0.19", "H -2.10 -3.23 0.59", "H -3.02 -2.06 1.54", "N 1.03 1.18 1.31", "C 0.95 1.15 2.76", "H 3.80 1.49 1.05", "H 3.26 2.44 2.44", "H 3.73 3.26 0.95", "H 1.29 3.25 1.14", "H 1.81 2.33 -0.26", "H 1.89 0.81 3.23", "H 0.16 0.48 3.10", "H 0.73 2.15 3.15", "C 0.98 -3.68 -0.71", "C 2.03 -2.60 -0.52", "N 1.69 -1.25 -1.06", "C 2.93 -0.43 -0.99", "H 0.88 -3.95 -1.76", "H 0.00 -3.36 -0.35", "H 1.29 -4.57 -0.16", "H 2.26 -2.47 0.54", "H 2.96 -2.93 -1.00", "H 2.73 0.59 -1.31", "H 3.69 -0.85 -1.66", "H 3.31 -0.44 0.03", "C -1.98 2.75 1.59", "C -1.62 2.81 0.11", "C -3.19 1.06 -0.32", "H -1.58 3.64 2.08", "H -1.54 1.88 2.08", "H -3.06 2.73 1.76", "H -0.58 3.11 0.01", "H -2.21 3.58 -0.38", "H -3.89 1.88 -0.49", "H -3.26 0.75 0.73", "H -3.47 0.23 -0.95", "O 1.79 -0.03 -3.76", "O -1.53 1.77 -3.97", "O -0.46 -1.93 -2.74", "O 2.08 -2.43 -3.35", "O -0.26 2.86 -2.20", "O -2.23 -0.06 -2.56", "O -3.32 -2.49 -2.37", "O 3.62 3.85 -1.45", "O -1.18 5.31 -1.87", "H 4.57 3.85 -1.35", "Si -2.07 -1.58 -3.02", "Si -0.84 1.21 -5.30", "O 3.94 -5.57 -1.90", "Si -0.07 4.38 -2.63", "O -0.53 -0.38 -5.19", "H -1.55 6.03 -2.39", "O 0.03 -2.93 -5.21", "Si 3.23 -2.82 -4.41", "Si 1.94 0.76 -5.16", "O 1.40 4.97 -2.16", "O 4.20 -1.56 -4.76", "O 4.23 -4.02 -3.91", "Si 5.10 -4.90 -2.88", "Si -1.08 -1.83 -5.58"]}, "run_times": ["the ground state of a slab in VASP, in PBEsol and then r²SCAN and then HSE06, with its answer to a field (144 atoms): 1,312 s on 16 vCPUs (Intel Xeon).", "a core hole of a slab in VASP, in PBEsol and then r²SCAN and then HSE06, 11 runs (144 atoms): 553 to 1,184 s each on 16 vCPUs (AMD EPYC, Intel Xeon)."]}